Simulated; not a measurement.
{"formula": "LaPdAl", "space_group": "P-62m", "property": "electric field gradients and quadrupole couplings", "method": {"name": "r²SCAN", "program": "our DFT code", "known_error": "In our tests on 74 crystals, 83 quadrupole couplings of various elements lay typically 10% from the measured ones, and within 25% four times in five, though small ones can be far off."}, "notes": ["The gradients are for atoms at rest. Vzz is the tensor's principal value of largest size. A coupling is the size of eQVzz/h, for the isotope's tabulated quadrupole moment Q (Stone, IAEA, INDC(NDS)-0833, 2021). A site's number counts its element's sites in the structure's order."], "caution": "Some of these results are doubtful; see the notes after them.", "values": {"sites": {"La": {"Vzz_1e21_V_per_m2": 13.6, "asymmetry": 0.56, "isotope": "139La", "quadrupole_coupling_size_MHz": 67.7, "highest_NQR_line_MHz": 14.0}, "Pd1": {"Vzz_1e21_V_per_m2": -7.07, "asymmetry": 0.0, "isotope": "105Pd", "quadrupole_coupling_size_MHz": 113, "highest_NQR_line_MHz": 33.8}, "Pd2": {"Vzz_1e21_V_per_m2": 15.3, "asymmetry": 0.0, "isotope": "105Pd", "quadrupole_coupling_size_MHz": 245, "highest_NQR_line_MHz": 73.5}, "Al": {"Vzz_1e21_V_per_m2": -1.06, "asymmetry": 0.38, "Vzz_axis": "along c", "isotope": "27Al", "quadrupole_coupling_size_MHz": 3.76, "highest_NQR_line_MHz": 1.1}}}, "structure": {"cell": {"a": 7.31, "c": 4.286}, "sites": [["La", "3f", 0.4222, 0, 0], ["Pd", "1a", 0, 0, 0], ["Pd", "2d", "1/3", "2/3", 0.5], ["Al", "3g", 0.7777, 0, 0.5]], "relaxed_in": "r²SCAN", "starting_structure": "a calculated one from the Alexandria database"}, "ground_state": {"method": "r²SCAN", "program": "our DFT code", "energy_above_hull_meV_per_atom": 0, "magnetic_order": "none"}, "notes_on_the_results": {"notes": ["By Löwdin's projections, Al's p orbital along the axis of Vzz holds 0.81 electrons, and the two across it 0.74 each on average. These counts move charge from anions to cations, so they compare only between sites with like neighbours, and to about 0.03 electron. In our tests an imbalance of under 0.2 electron followed the gradient poorly.", "The gradient at Pd1 and Pd2 is what is left of large parts that cancel. In our repeats of gradients over 0.3 × 10²¹ V/m² that passed our other checks, our DFT code's and VASP's sizes differed by over a quarter at 3 of 36 sites of Pd and 12 of 55 of Pt.", "At La, Pd1 and Pd2, a coarser mesh of k-points may change the gradient by up to a quarter, or by 0.04 × 10²¹ V/m² where it is small."]}, "run_times": {"this_property": ["Our DFT code, r²SCAN single point with electric field gradients (9 atoms, 2,299 k-points): 16 s on 16 vCPUs (AMD EPYC).", "Our DFT code, r²SCAN single point with electric field gradients (9 atoms, 1,215 k-points): 30 s on 4 vCPUs (AMD EPYC).", "Our DFT code, r²SCAN single point (9 atoms, 588 k-points): 30 s on 4 vCPUs (AMD EPYC).", "Together these used 8.3 vCPU-minutes."]}}